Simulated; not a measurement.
{"fragment": "Mo(CO)2(NO)", "formula": "MoC2NO3", "face": "Mo(321)", "about": "Part of a network of reactions for the thermal atomic layer deposition of Mo on itself. The slab was cut from the crystal at rev-vdW-DF2's lattice (a = 3.149 Å), and is 8.2 Å thick, with its lowest 45% of atoms held. It has narrow (110) terraces, between close-packed steps. In rev-vdW-DF2's tests of this slab with Cl, CO and an adatom, a finer k-mesh than the energies' moved an energy of adsorption by up to 0.02 eV (0.9%), a wider cell (where the site was the same) by 0.010 eV (0.5%), and more held layers by 0.007 eV (0.4%), where the percentages are of those energies' mean size.", "method": "Plane-wave PAW DFT. rev-vdW-DF2 made the structures and vibrations, from starts that learned potentials proposed, and r²SCAN+rVV10, optB88-vdW and RPBE are single points on those structures. optB88-vdW is close kin to rev-vdW-DF2, so their agreement shows little, and RPBE has no dispersion, so it binds large fragments too weakly. A star marks what is adsorbed. Each fragment is alone in its cell on a clean face, where a film that grows is crowded and rough. Energies are electronic, with no zero-point energy unless they say so. The slab is Mo66, with its lowest 30 atoms held, in a cell of 1.11 nm² by 22.5 Å, with a dipole correction. Its k-mesh is 2×2 shifted for structures and 3×3 for energies, which are extrapolated from a Gaussian smearing of 0.2 eV. Each energy had a search for lower electronic states. rev-vdW-DF2's also tested for a magnet, and the other methods have spin only where it found one. Free molecules and solids were relaxed in rev-vdW-DF2 too, in cells and meshes of their own, and each method has one cutoff for them and the slab. Atoms count as bonded within 1.22 times the sum of their covalent radii plus 0.1 Å, and hollows of different stacking aren't told apart. Wavenumbers are with the slab held still, so by the reduced mass the stretch of a bond to one of its atoms is too low, by up to about half where that atom is much the lighter.", "search": "The learned potential PET-MAD relaxed 112 starts, which were made by docking it at random sites. It then tried 96 changes to the lowest. Another learned potential relaxed 144 more starts. DFT relaxed 4 of the proposed structures.", "known_errors": ["Against 9 binding energies of H, O and small molecules on Ru, Rh and Ir, derived from measurements, the mean absolute error was 0.33 eV (29% of the mean size) in rev-vdW-DF2, 0.49 (43%) in r²SCAN+rVV10, 0.33 (29%) in optB88-vdW and 0.29 (25%) in RPBE. In rev-vdW-DF2, all of them were too strong. RPBE's error is mostly that of NH₃ and two alkanes, which it binds too weakly or not at all. In rev-vdW-DF2, 7 differences between them of over 0.2 eV (0.61 on average) were 25% off, and 100% had the right sign. So rev-vdW-DF2 missed our pass mark (0.2 eV and 25%, with differences under 50% off and 85% right in sign). Trends between faces are barely tested. No measured case had a halogen, a precursor or a large ligand, or was on Mo or a compound.", "In all 26 whole reactions that were checked against tabulated enthalpies (of metal halides, carbonyls and RuO₄), all four methods put the way from the gaseous precursor to the film too far uphill, by a mean 1.6 to 1.9 eV a molecule (47% to 57% of the mean size). Their spread doesn't show this error, and how it's shared among the steps is unknown.", "A random 75 early fragments were searched again, about three times as hard and from another seed. In rev-vdW-DF2 that found a state over 0.1 eV lower (3% of a mean formation energy) in 6 of them, by at most 0.8 eV. The larger ones among them had had about 50 to 65 starts on PET-MAD, where later ones have 112."], "first_starts_that_became_something_else_on_PET-MAD": {"MoN(CO)2* + O*": 53, "MoN(CO)* + CO* + O*": 2, "Mo(CO)(NO)* + CO*": 2, "MoON(CO)2*": 2, "others": 2}, "formation_energy_eV": {"reaction": "Mo(solid) + 2 CH4(g) + 3 H2O(g) + NH3(g) → Mo(CO)2(NO)* + 8.5 H2(g)", "rev-vdW-DF2": 1.61, "r²SCAN+rVV10": 1.89, "optB88-vdW": 1.55, "RPBE": 3.72, "range": "2.17 eV, 99% of their mean size (0.34 eV without RPBE)", "signs": "agree"}, "in_rev-vdW-DF2": {"bonded": "Mo to 6 Mo; C to 3 Mo; O to 2 Mo (×3); C to 4 Mo; N to 2 Mo", "bonds_to_the_slab_Å": {"Mo1–Mo(s)": [2.62, 2.62, 2.83, 2.99, 3.02, 3.2], "C2–Mo(s)": [2.24, 2.25, 2.32], "O3–Mo(s)": [2.13, 2.34], "C4–Mo(s)": [2.24, 2.29, 2.32, 2.37], "O5–Mo(s)": [2.15, 2.24], "N6–Mo(s)": [2.09, 2.12], "O7–Mo(s)": [2.09, 2.2]}, "own_bonds_Å": {"Mo1–C2": 2.11, "C2–O3": 1.37, "Mo1–C4": 2.15, "C4–O5": 1.41, "Mo1–N6": 2.07, "N6–O7": 1.44}, "bader_charge_e": -3.39, "bader_charges_e": {"Mo1": 0.87, "C2": -0.27, "O3": -1.08, "C4": -0.42, "O5": -1.05, "N6": -0.74, "O7": -0.7}, "work_function_eV": {"clean": 4.45, "with_it": 4.7}, "d_band_centre_of_the_bonded_atoms_when_clean_eV": -0.18, "largest_move_of_a_slab_atom_Å": 0.21, "wavenumbers_cm-1": "133 136 191 197 208 223 258 287 316 337 352 374 394 411 426 438 474 496 724 858 993", "poses_and_their_eV_above_it_on_the_structures_mesh": [["Mo to 6 Mo; C to 3 Mo; O to 2 Mo (×3); C to 4 Mo; N to 2 Mo", 0.0], ["Mo to 6 Mo; C to 3 Mo; O to 2 Mo (×3); C to 4 Mo; N to 1 Mo", 0.17]], "structure_Å": "Mo1 0.00 0.00 0.83; C2 1.13 1.78 0.98; O3 1.49 2.95 1.57; C4 -1.79 1.07 0.31; O5 -2.97 1.04 1.08; N6 0.62 -1.97 0.81; O7 0.39 -3.21 1.53; Mo(s) -1.07 -0.10 -1.56; Mo(s) 1.01 -1.88 -1.26; Mo(s) -0.27 2.38 -0.68; Mo(s) 2.06 0.59 -0.68; Mo(s) -2.98 -0.86 0.06; Mo(s) -1.23 -2.67 0.14; Mo(s) 3.00 2.82 0.08; Mo(s) 0.85 4.68 0.13; Mo(s) -3.03 1.84 -1.55; Mo(s) -4.96 1.15 0.05; Mo(s) 1.01 -4.60 0.09"}, "doubts": ["Some of these results are doubtful; see the notes after them."], "notes_on_the_results": {"doubts": ["In DFT 1 of its 4 starts didn't stay whole, and the lowest of those became MoN(CO)2* + O*, so this minimum may be a high and short-lived one, whose energy is no guide to how strongly the face binds it."]}, "run_times": ["a search for a fragment's poses with the learned potential PET-MAD (73 atoms): 782 s on 16 vCPUs (AMD EPYC).", "relaxations with a learned potential, and not DFT (73 atoms): 37 s on one shared H100.", "rev-vdW-DF2 relaxation of a slab, 5 runs (66 to 73 atoms): 29 to 182 s each on 16 vCPUs (AMD EPYC, Intel Xeon).", "rev-vdW-DF2 single point on a slab, with a search for lower electronic states, 3 runs (66 to 73 atoms): 15 to 338 s each on 16 vCPUs (AMD EPYC).", "r²SCAN+rVV10 single point on a slab, with a search for lower electronic states, 2 runs (66 to 73 atoms): 109 to 156 s each on 16 vCPUs (AMD EPYC).", "optB88-vdW single point on a slab, with a search for lower electronic states, 2 runs (66 to 73 atoms): 31 to 109 s each on 16 vCPUs (AMD EPYC, Intel Xeon).", "RPBE single point on a slab, with a search for lower electronic states, 2 runs (66 to 73 atoms): 29 to 65 s each on 16 vCPUs (AMD EPYC).", "rev-vdW-DF2 force constants of an adsorbate by finite differences in the DFT code, 2 runs (73 atoms): 694 to 988 s each on 16 vCPUs (AMD EPYC, Intel Xeon)."]}